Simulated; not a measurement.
{"formula": "AgHg2AlSe4", "space_group": "I-42m", "property": "point defect", "of": {"defect": "Se vacancy"}, "method": {"name": "r²SCAN+rVV10 supercell at one k-point, searched from several starting structures in PBEsol, corrected for its size, and set against HSE06's band edges", "program": "VASP 6.6.1, with our DFT code for the band edges and the permittivity, and pydefect 0.10.1 for the correction", "known_error": "Seven anion vacancies' levels were 0.6 eV from measured ones on average; formation energies were 0.5 eV off for Schottky and Frenkel pairs, nearly all in halides, and a like calculation of neutral oxygen vacancies was 0.8 eV off."}, "notes": ["Only the nearest neighbours are listed, so longer bonds may be left out.", "The remaining notes are on the crystal's structure and ground state.", "r²SCAN+rVV10 puts Cu's and Ag's filled d levels too high, so such a compound's gap is typically 0.6 to 1.1 eV too narrow, and can close."], "caution": "Some of these results are doubtful; see the notes after them.", "structure": {"cell": {"a": 6.065, "c": 11.549}, "sites": [["Ag", "2a", 0, 0, 0], ["Hg", "4d", 0, 0.5, 0.25], ["Al", "2b", 0, 0, 0.5], ["Se", "8i", 0.233, 0.233, 0.3857]], "relaxed_in": "r²SCAN+rVV10", "starting_structure": "a calculated one from the Alexandria database"}, "values": {"host_band_gap_eV": 0.99, "stable_charges": [2, 0], "further_charges_may_be_stable": true, "transition_levels": [{"charges": "+2/0", "above_valence_band_eV": 0.42, "below_conduction_band_eV": 0.57}], "formation_energy_with_fermi_level_at_valence_band_top_eV": {"+2": 0.43, "0": 1.27}, "formation_energy_with_fermi_level_in_mid_gap_eV": 1.27, "growth_for_these_energies": {"favours_the_defect": "most", "chemical_potentials_from_elements_at_0_K_eV": {"Se": -0.5}, "in_equilibrium_with": ["the phases into which the crystal would decompose, in its place", "solid HgSe from the Materials Project", "solid AgAlSe₂ from the Materials Project", "solid Ag₅Hg from Alexandria", "solid HgAl₂Se₄ from the Materials Project"]}, "opposite_growth": {"chemical_potentials_from_elements_at_0_K_eV": {"Se": -0.01}, "in_equilibrium_with": ["the phases into which the crystal would decompose, in its place", "solid HgSe from the Materials Project", "solid AgAlSe₂ from the Materials Project", "solid HgAl₂Se₄ from the Materials Project", "solid AgSe₂ (structure by analogy)"], "adds_to_formation_energy_eV": 0.49}}, "ground_state": {"method": "r²SCAN+rVV10", "program": "our DFT code", "energy_above_hull_meV_per_atom": 17, "magnetic_order": "none"}, "notes_on_the_results": {"notes": ["Charges from +2 to 0 were calculated, in a supercell of 48 atoms whose images lie 11.2 Å apart. There, at one mean-value k-point, away from Γ, VASP relaxed eight defect structures with PBEsol, and then, with r²SCAN+rVV10, the best at each charge that the defect held. A relaxation stops, often at its first step in the second functional, once it is predicted to gain under 4 meV more in the first or 8 meV in the second, and that gain is counted. One that runs out of steps may have up to 50 meV left. The size correction (after Kumagai and Oba) uses a static permittivity taken as 13.2 to 18.9 by axis. In our DFT code's perturbation theory with r²SCAN a polar vibration is too near zero in frequency to fix the permittivity, and that vibration is taken as real and very soft. That functional gives this crystal a direct gap of only 0.46 eV, so the permittivity is a rough one, from a coarse k-mesh that avoids the points of high symmetry.", "Aligned by the mean electrostatic potential, HSE06's valence-band top lies 0.32 eV below r²SCAN+rVV10's, and its conduction-band bottom 0.25 eV above r²SCAN+rVV10's, whose gap is 0.42 eV with the supercell's settings. These values leave out spin–orbit coupling, which narrows the ground state's gap by 0.06 eV. Unless it is said below, a deep level stays put while those edges move, so its depth changes by that edge's shift.", "The level (+2/0) takes more than one electron at once, and there the charge +1 lies at most 0.42 eV higher (which is what a free hole adds to the charge of 0), so the size of any negative U isn't known.", "At a charge of +2, its nearest Al (at first 2.40 Å away) moves about 0.65 Å outwards, its nearest Ag (at first 2.64 Å away) moves about 0.6 Å outwards, and its 2 nearest Hg (at first 2.66 Å away) move about 0.7 Å outwards. At a charge of 0, one Hg atom nearby moves 1.9 Å towards the site, and then has 1 Al at 2.77 Å, 1 Ag at 3.11 Å and 1 Se at 3.28 Å.", "These energies put the crystal 17 meV per atom above its competing phases of other formulas, which is within the functional's error, so it is taken as level with them, which narrows the chemical potentials' range or fixes them.", "No run was made at a negative charge, since the search stops where PBEsol shows no level of the defect's own for more electrons, so such a state isn't ruled out."]}, "run_times": {"this_property": ["Our DFT code, r²SCAN single point, 2 runs (8 atoms): 12 s (75 k-points) and 18 s (200 k-points) on 4 vCPUs (AMD EPYC).", "Our DFT code, r²SCAN single point with band energies, 5 runs (8 atoms, 5×5×5 k-mesh): from 13 s (bands at 3 k-points) to 31 s (bands at 70 k-points) on 4 vCPUs (AMD EPYC), summing to 85 s.", "Our DFT code, HSE06 single point with band energies (8 atoms, 75 k-points, bands at 2 k-points): 63 s on 16 vCPUs (AMD EPYC).", "Our DFT code, HSE06 single point (8 atoms, 75 k-points): 42 s on 16 vCPUs (AMD EPYC).", "Our DFT code, r²SCAN DFPT permittivity and Born charges with their ground state (8 atoms, 75 k-points): 15 min on 4 vCPUs (AMD EPYC).", "Our DFT code, r²SCAN DFPT Γ-point phonons with their ground state (8 atoms, 75 k-points): 12 min on 16 vCPUs (AMD EPYC).", "pydefect, finite-size charge corrections, 6 runs: 2 to 3 s each on 4 vCPUs, summing to 14 s.", "Its runs, timed or not, include those on the perfect crystal, and any on an element, but not those behind its hull of competing phases."]}}